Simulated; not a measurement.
{"formula": "Sc6IrAl5", "space_group": "Cmmm", "property": "optical response and colour of a metal", "method": {"name": "r²SCAN", "program": "dft", "known_error": "In our tests on 21 metals, its reflectance near 633 nm missed the measured one by 4 percentage points in the median, but by 19 to 28 in copper, TiN and AuAl₂, and in an earlier test by 38 in VN."}, "notes": ["The spectrum is that of independent particles, without local fields or spin–orbit coupling. The free electrons' damping isn't calculated, but taken as 0.1 eV. The transitions between bands are smeared by 0.1 eV, and their lifetimes, which would smooth peaks and dips, are left out.", "A reflectance is a flat surface's at normal incidence, and the colour is that of its mirror reflection in daylight. They and ε are means over polarisations. The film is free-standing and has that mean ε, and the sunlight is AM1.5G. The sphere is far smaller than the wavelength, and a value for a range is a mean over photon energy.", "The lowest plasmon is taken as the first energy at which ε₁ rises through zero with an ε₂ under 2, or under 5 if that zero is sharp. The strongest peak of energy loss can lie far higher. Over 8 eV ε₁ often grazes zero, so the plasmon can be many eV wide, and another zero could have counted. Its energy hasn't been tested against measurement."], "structure": {"cell": {"a": 4.744, "b": 14.216, "c": 6.64}, "sites": [["Sc", "4k", 0, 0, 0.2454], ["Sc", "8n", 0, 0.3379, 0.2453], ["Ir", "2b", 0.5, 0, 0], ["Al", "2c", 0.5, 0, 0.5], ["Al", "4i", 0, 0.1684, 0], ["Al", "4j", 0, 0.1706, 0.5]], "relaxed_in": "r²SCAN", "starting_structure": "a calculated one from the Alexandria database"}, "values": {"unscreened_plasma_energy_of_free_electrons_eV": 2.01, "least_unscreened_plasma_energy_over_polarisations_eV": 1.89, "polarisation_of_plasmon_and_onset": "none, as they are those of the mean ε", "lowest_plasmon_eV": 14.69, "interband_onset_eV": null, "reflectance_percent": {"450 nm": 52, "550 nm": 57, "633 nm": 59, "650 nm": 59}, "permittivity_at_633_nm": {"ε1": -0.93, "ε2": 26}, "interband_ε2": {"0.5 eV": 28, "0.75 eV": 34, "1 eV": 34, "1.25 eV": 33, "1.5 eV": 36, "2 eV": 25, "3 eV": 14, "5 eV": 7.5}, "plasmonic_quality_−ε1/ε2_at_633_nm": 0.04, "colour_CIELAB": {"L*": 80, "a*": 1, "b*": 4, "C*": 4}, "sunlight_absorbed_by_an_opaque_piece_percent": 43, "daylight_through_a_10_nm_film_percent": 20, "width_of_hyperbolic_range_eV": 0.0, "absorption_of_a_small_sphere_in_water_um2_per_um3": {"400 to 700 nm": 14, "700 to 1350 nm": 3.3}, "mean_interband_ε2_from_800_to_2500_nm": 33}, "ground_state": {"method": "r²SCAN", "program": "dft", "energy_above_hull_meV_per_atom": 45, "magnetic_order": "none"}, "notes_on_the_results": {"notes": ["The free electrons' plasma energy is 2.01 eV (2.1 along a, 1.9 along b and 2.1 along c). The mean ε₁ first rises through zero at 0.27 eV, but with an ε₂ of 34 that is too damped to count as a plasmon. The lowest zero that is sharp, or has little loss, is the plasmon at 14.69 eV.", "Up to 8 eV, the mean ε₂ of the transitions between bands has a local peak of 37 at 1.5 eV. It is already over 1 at 0.3 eV, the lowest energy that is looked at, so no onset is given. A clear window, in which it stays under 1 just above the plasmon, is looked for only where the plasmon lies under 5 eV.", "At 633 nm, by axis, ε is 0.55 + 25i along a, −4.2 + 26i along b and 0.82 + 27i along c. Depending on the polarisation, it reflects 57% along a, 61% along b and 58% along c, a contrast of 4 points.", "The absorption of a small sphere of it in water has no strong, clear peak between 0.5 and 5 eV, but rises to 71 μm² per μm³ by 5 eV. The sphere's plasmon needs ε₁ near −3.5 and a small ε₂.", "From 1.70 eV to 2.07 eV, ε₁ is negative for one polarisation and positive for another, and that is the widest of several such stretches. But to count as hyperbolic it has to be larger in size than ε₂ in both, and no such range is 0.05 eV wide. Within that stretch it comes nearest at 1.77 eV, where ε is 1.4 + 30i along a, −3.9 + 35i along b and 3.7 + 33i along c."]}, "run_times": {"this_property": ["r²SCAN single point with independent-particle optics (12 atoms, 270 k-points, 135-point k-mesh for the optics, 151 bands, k·p interpolation between the k-points): 99 s on 4 vCPUs (AMD EPYC)."]}}